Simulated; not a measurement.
{"formula": "Ni4Zn8In", "space_group": "I4/mmm", "property": "electric field gradients and quadrupole couplings", "method": {"name": "r²SCAN", "program": "our DFT code", "known_error": "In our tests on 74 crystals, 83 quadrupole couplings of various elements lay typically 10% from the measured ones, and within 25% four times in five, though small ones can be far off."}, "notes": ["The gradients are for atoms at rest. Vzz is the tensor's principal value of largest size. A coupling is the size of eQVzz/h, for the isotope's tabulated quadrupole moment Q (Stone, IAEA, INDC(NDS)-0833, 2021). A site's number counts its element's sites in the structure's order.", "Spin–orbit coupling is left out, which can move the gradients at and beside In. In our tests it moved some heavy elements' by next to nothing, and Bi's in Bi₂Se₃ by over half.", "The gradient at Ni is less sure than the known error says. In our repeats of gradients over 0.3 × 10²¹ V/m² that passed our other checks, our DFT code's and VASP's sizes differed by over a quarter at 17 of 48 sites of Ni and 12 of 44 of Ir, against 4% of all others."], "caution": "Some of these results are doubtful; see the notes after them.", "structure": {"cell": {"a": 8.367, "c": 5.033}, "sites": [["Ni", "8f", 0.25, 0.25, 0.25], ["Zn", "8i", 0.3332, 0, 0], ["Zn", "8j", 0.2733, 0.5, 0], ["In", "2a", 0, 0, 0]], "relaxed_in": "r²SCAN", "starting_structure": "a calculated one from the Alexandria database"}, "values": {"sites": {"Ni": {"Vzz_1e21_V_per_m2": -2.82, "asymmetry": 0.49, "isotope": "61Ni", "quadrupole_coupling_size_MHz": 11.1, "highest_NQR_line_MHz": 5.75}, "Zn1": {"Vzz_1e21_V_per_m2": -6.72, "asymmetry": 0.71, "isotope": "67Zn", "quadrupole_coupling_size_MHz": 19.8, "highest_NQR_line_MHz": 5.51}, "Zn2": {"Vzz_1e21_V_per_m2": -8.81, "asymmetry": 0.5, "isotope": "67Zn", "quadrupole_coupling_size_MHz": 26.0, "highest_NQR_line_MHz": 7.46}, "In": {"Vzz_1e21_V_per_m2": 4.42, "asymmetry": 0.0, "Vzz_axis": "along c", "isotope": "115In", "quadrupole_coupling_size_MHz": 82.6, "highest_NQR_line_MHz": 13.8}}}, "ground_state": {"method": "r²SCAN", "program": "our DFT code", "energy_above_hull_meV_per_atom": 63, "magnetic_order": "none"}, "notes_on_the_results": {"notes": ["At In, a coarser mesh of k-points changes the gradient by 7%.", "By Löwdin's projections, In's p orbital along the axis of Vzz holds 1.03 electrons, and the two across it 1.03 each on average. These counts move charge from anions to cations, so they compare only between sites with like neighbours, and to about 0.03 electron. In our tests an imbalance of under 0.2 electron followed the gradient poorly.", "At Ni, Zn1 and Zn2, a coarser mesh of k-points may change the gradient by up to a quarter, or by 0.04 × 10²¹ V/m² where it is small."]}, "run_times": {"this_property": ["Our DFT code, r²SCAN single point with electric field gradients (13 atoms, 1,215 k-points): 15 s on 16 vCPUs (AMD EPYC).", "Our DFT code, r²SCAN single point with electric field gradients (13 atoms, 500 k-points): 22 s on 4 vCPUs (AMD EPYC).", "Our DFT code, r²SCAN single point (13 atoms, 500 k-points): 23 s on 4 vCPUs (AMD EPYC).", "Together these used 7.0 vCPU-minutes."]}}